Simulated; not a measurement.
{"step": "BHI2* → BHI* + I*", "face": "Mo(321)", "about": "Part of a network of reactions for the thermal atomic layer deposition of Mo on itself. The slab was cut from the crystal at rev-vdW-DF2's lattice (a = 3.149 Å), and is 8.2 Å thick, with its lowest 45% of atoms held. It has narrow (110) terraces, between close-packed steps. In rev-vdW-DF2's tests of this slab with Cl, CO and an adatom, a finer k-mesh than the energies' moved an energy of adsorption by up to 0.02 eV (0.9%), a wider cell (where the site was the same) by 0.010 eV (0.5%), and more held layers by 0.007 eV (0.4%), where the percentages are of those energies' mean size.", "method": "Plane-wave PAW DFT in our DFT code. rev-vdW-DF2 made the structures and vibrations, from starts that learned potentials proposed, and r²SCAN+rVV10, optB88-vdW and RPBE are single points on those structures. optB88-vdW is close kin to rev-vdW-DF2, so their agreement shows little, and RPBE has no dispersion, so it binds large fragments too weakly. A star marks what is adsorbed. Each fragment is alone in its cell on a clean face, where a film that grows is crowded and rough. Energies are electronic, with no zero-point energy unless they say so. The slab is Mo66, with its lowest 30 atoms held, in a cell of 1.11 nm² by 27.5 Å, with a dipole correction. Its k-mesh is 2×2 shifted for structures and 3×3 for energies, which are extrapolated from a Gaussian smearing of 0.2 eV. Each energy had a search for lower electronic states. rev-vdW-DF2's also tested for a magnet, and the other methods have spin only where it found one. Wavenumbers are with the slab held still, so by the reduced mass the stretch of a bond to one of its atoms is too low, by up to about half where that atom is much the lighter. Reactants and products are each at their lowest found, and apart, from runs that aren't among those timed here. Free molecules and solids were relaxed in rev-vdW-DF2 too, in cells and meshes of their own, and each method has one cutoff for them and the slab. Atoms count as bonded within 1.22 times the sum of their covalent radii plus 0.1 Å, and hollows of different stacking aren't told apart.", "search": "The learned potential PET-MAD began 18 scans and 40 guesses with the bonds half made, and refined the lowest, which it also tried at 24 other places. Another learned potential climbed from 32 copies of the lowest tops. DFT tried 3 of the lowest paths, and a lower one may exist. Moves between sites and conformers are taken to be faster than the step. One calculator jumped between all these structures, which is the likely cause of any warning on its trajectory's energy.", "known_errors": ["Against 15 barriers of small molecules on Ru, Rh, Ir and NiAl, derived from measurements (three are those of functionals that match molecular beams, one of them RPBE), the mean absolute error was 0.41 eV (46% of the mean size) in rev-vdW-DF2, 0.50 (55%) in r²SCAN+rVV10, 0.35 (39%) in optB88-vdW and 0.16 (18%) in RPBE. On average rev-vdW-DF2 put the 7 from the gas 0.56 eV (77%) too low, the 5 splittings on the surface 0.29 eV (31%) too low and the 3 recombinations 0.28 eV (22%) too high. In rev-vdW-DF2, 29 differences between them of over 0.2 eV (0.87 on average) were 58% off, and 86% had the right sign. So rev-vdW-DF2 missed our pass mark (0.2 eV and 25%, with differences under 50% off and 85% right in sign). RPBE met it. Trends between faces are barely tested. No measured case had a halogen, a precursor or a large ligand, or was on Mo or a silicide.", "A random 162 steps were searched again on PET-MAD alone, about three times as hard and from another seed. In rev-vdW-DF2 its top was over 0.1 eV lower (about 14% of a typical barrier) in 24, and that much higher in 11. Only 10 of the lower ones were converged saddles that lead to the products, and those were at most 0.5 eV lower.", "As a test of the program alone, VASP made r²SCAN+rVV10 single points on the same structures for 1099 steps of smaller fragments without spin. Its barriers differed from our DFT code's by a mean 0.004 eV (0.6% of their mean size), and by at most 0.03."], "outcome": "On the lowest proposed path DFT found no saddle, and its start relaxed straight to the products. The top is no stationary point: DFT relaxed it with its reacting coordinates held where PET-MAD's path was highest, and with springs on any other bond within the adsorbate that was about to part.", "top_above_the_reactants_eV": {"rev-vdW-DF2": 0.01, "r²SCAN+rVV10": -0.01, "optB88-vdW": 0.05, "RPBE": 0.1, "range": "0.11 eV, of values near zero (0.06 eV without RPBE)"}, "top_above_the_free_molecule_eV": {"rev-vdW-DF2": -1.39, "r²SCAN+rVV10": -1.59, "optB88-vdW": -1.38, "RPBE": -0.43, "range": "1.16 eV, 97% of their mean size (0.21 eV without RPBE)", "signs": "agree"}, "reaction_energy_eV": {"rev-vdW-DF2": -3.2, "r²SCAN+rVV10": -3.48, "optB88-vdW": -3.02, "RPBE": -2.79, "range": "0.69 eV, 22% of their mean size (0.46 eV without RPBE)", "signs": "agree"}, "rates": {"about": "By transition-state theory, at kT/h over the highest in free energy of the top and the two sides, with no tunnelling, diffusion or count of equivalent paths. Where two fragments meet, a constant is per site, and is to be multiplied by both coverages. The adsorbate's atoms vibrate harmonically on a rigid slab, with imaginary modes and those under 50 cm⁻¹ raised to that, which understates the entropy of what is loosely bound.", "°C": [200, 300, 400], "forward": {"rev-vdW-DF2_zero_point_change_to_the_top_eV": -0.01, "rev-vdW-DF2_prefactor_over_the_top_at_300_°C_per_s": "3.3e+12", "log10_rate_constant_per_s": {"rev-vdW-DF2": [12.5, 12.5, 12.5], "r²SCAN+rVV10": [12.8, 12.7, 12.7], "optB88-vdW": [12.1, 12.2, 12.3], "RPBE": [11.6, 11.8, 11.9], "range": [1.2, 0.9, 0.8], "range_without_RPBE": [0.7, 0.5, 0.4]}}, "backward": {"rev-vdW-DF2_zero_point_change_to_the_top_eV": 0.01, "rev-vdW-DF2_prefactor_over_the_top_at_300_°C_per_s": "7.2e+12", "log10_rate_constant_per_s": {"rev-vdW-DF2": [-21.5, -15.4, -11.2], "r²SCAN+rVV10": [-24.2, -17.7, -13.1], "optB88-vdW": [-19.9, -14.2, -10.1], "RPBE": [-18.0, -12.6, -8.8], "range": [6.2, 5.1, 4.3], "range_without_RPBE": [4.3, 3.5, 3.0]}}, "from_the_gas": {"about": "Of an ideal gas that is trapped at every collision, and then either leaves or takes this step, on 15 sites a nm².", "collisions_per_site_and_s_at_10_Pa": [5000.0, 4500.0, 4200.0], "log10_chance_per_collision": {"rev-vdW-DF2": [0.0, 0.0, 0.0], "r²SCAN+rVV10": [0.0, 0.0, 0.0], "optB88-vdW": [0.0, 0.0, 0.0], "RPBE": [-0.4, -0.9, -1.3], "range": [0.4, 0.9, 1.3], "range_without_RPBE": [0.0, 0.0, 0.0]}}}, "in_rev-vdW-DF2": {"apart": {"BHI2*": "I to 1 Mo (×2)", "BHI*": "B to 3 Mo; H to 1 Mo; I to 2 Mo", "I*": "I to 3 Mo"}, "along_the_path": {"top": {"eV_against_the_top_on_the_structures_mesh": 0.0, "parting_I1–B2_Å": 2.15, "bonded": "I to 2 Mo; I to 1 Mo"}, "after": {"eV_against_the_top_on_the_structures_mesh": -4.8, "parting_I1–B2_Å": 5.67, "bonded": "I to 3 Mo; B to 4 Mo; H to 1 Mo; I to 2 Mo"}}, "at_the_top": {"bonds_to_the_slab_Å": {"I1–Mo(s)": [2.88, 2.99], "I4–Mo(s)": [2.84]}, "own_bonds_Å": {"I1–B2": 2.15, "B2–H3": 1.19, "B2–I4": 2.15}, "bader_charge_e": -0.24, "bader_charges_e": {"I1": -0.24, "B2": 0.84, "H3": -0.57, "I4": -0.26}, "work_function_eV": {"clean": 4.45, "with_it": 4.04}, "d_band_centre_of_the_bonded_atoms_when_clean_eV": -0.17, "largest_move_of_a_slab_atom_Å": 0.09, "wavenumbers_cm-1": "94i 20 29 45 86 90 125 390 447 583 852 2629", "structure_Å": "I1 0.00 0.00 2.15; B2 1.52 -1.09 3.22; H3 1.21 -1.98 3.94; I4 3.60 -0.66 2.83; Mo(s) 0.20 -0.84 -0.71; Mo(s) 1.15 1.57 0.03; Mo(s) 3.27 -0.32 0.03"}}, "notes": ["Another path has a saddle in rev-vdW-DF2, at +0.09 eV from this top.", "Past the top further bonds part, to give BH* + 2 I*, so the path doesn't end at the equation's products, and any backward rate follows only from detailed balance.", "No barrier was sought between the gas and its adsorbed state."], "run_times": ["a search for a fragment's poses with the learned potential PET-MAD (70 atoms): 385 s on 16 vCPUs (AMD EPYC).", "a search for a step's saddles with the learned potential PET-MAD (70 atoms): 885 s on 16 vCPUs (Intel Xeon).", "rev-vdW-DF2 search for a saddle and its ends in our DFT code, with the learned potential PET-MAD choosing the steps, 2 runs (70 atoms): 401 to 3,962 s each on 16 vCPUs (Intel Xeon).", "rev-vdW-DF2 relaxation of a slab in our DFT code (66 atoms): 29 s on 16 vCPUs (AMD EPYC).", "rev-vdW-DF2 single point on a slab in our DFT code, with a search for lower electronic states, 3 runs (66 to 70 atoms): 27 to 652 s each on 16 vCPUs (AMD EPYC).", "r²SCAN+rVV10 single point on a slab in our DFT code, with a search for lower electronic states, 2 runs (66 to 70 atoms): 156 to 185 s each on 16 vCPUs (AMD EPYC).", "optB88-vdW single point on a slab in our DFT code, with a search for lower electronic states, 2 runs (66 to 70 atoms): 40 to 66 s each on 16 vCPUs (AMD EPYC).", "RPBE single point on a slab in our DFT code, with a search for lower electronic states, 2 runs (66 to 70 atoms): 35 to 53 s each on 16 vCPUs (AMD EPYC).", "searches for saddles and their ends with a learned potential, and not DFT (70 atoms): 37 s on one shared H100.", "rev-vdW-DF2 force constants of an adsorbate by finite differences in our DFT code (70 atoms): 417 s on 16 vCPUs (AMD EPYC)."]}